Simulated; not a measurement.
{"series": "Zr adatoms on Ge(100), with different endings", "what_changes": "the surface's ending", "about": "These values are gathered from the members' own records, and the series may have further members that aren't given here. A pair of members is compared in the methods that have both. The methods disagree on it if two put it in opposite orders, each by more than any stated margin, and it's otherwise too close to tell if one is within that margin. Signs are counted likewise. A percentage is null where the mean size is within the margin. Agreement between methods doesn't show that they're right.", "quantities": [{"quantity": "adsorption energy, in eV", "methods_and_checks": ["Plane-wave PAW in the DFT code. Sites and paths were searched on a learned potential that was corrected to each member's first method, and were converged in every semilocal one, while any hybrid's values are single points. An adsorption energy is from the clean slab and the free atom, and is negative where the atom binds. Against 26 measured adsorption energies of metal atoms, nearly all on metals, r²SCAN+rVV10's median error is 26% (0.53 eV; always guessing the measured median gives 15%), and it binds too strongly in 21. That misses our mark of 10%."], "members": [{"member": "Ge(100)-(2×1), with one H on each dimer atom", "note": "Its own record lists a doubt, and the adatom is only metastable on the surface. A rearranged structure has an adsorption energy of -4.71 eV in r²SCAN+rVV10. Its lowest site has opened a bond of the surface's caps.", "r²SCAN+rVV10": -4.535, "rev-vdW-DF2": -5.085, "PBEsol": -5.305, "HSE06+D3(BJ)": -4.709}, {"member": "bare Ge(100), with buckled dimers (p(2×2))", "note": "Its own record lists a doubt.", "r²SCAN+rVV10": -6.162, "rev-vdW-DF2": -6.309, "PBEsol": -6.818, "HSE06+D3(BJ)": -6.219}], "agreement": {"margin": 0.02, "all methods": {"on_each_member's_sign": {"agree": 2, "disagree": 0}, "on_each_pair's_order": {"agree": 1, "disagree": 0}}, "rev-vdW-DF2 against r²SCAN+rVV10": {"on_each_member's_sign": {"agree": 2, "disagree": 0}, "on_each_pair's_order": {"agree": 1, "disagree": 0}, "mean_difference": -0.349, "mean_absolute_difference_as_percent_of_the_mean_size": 6.5, "mean_absolute_difference_in_changes_between_members_as_percent_of_their_mean_size": 24.8}, "PBEsol against r²SCAN+rVV10": {"on_each_member's_sign": {"agree": 2, "disagree": 0}, "on_each_pair's_order": {"agree": 1, "disagree": 0}, "mean_difference": -0.713, "mean_absolute_difference_as_percent_of_the_mean_size": 13.3, "mean_absolute_difference_in_changes_between_members_as_percent_of_their_mean_size": 7.0}, "HSE06+D3(BJ) against r²SCAN+rVV10": {"on_each_member's_sign": {"agree": 2, "disagree": 0}, "on_each_pair's_order": {"agree": 1, "disagree": 0}, "mean_difference": -0.115, "mean_absolute_difference_as_percent_of_the_mean_size": 2.2, "mean_absolute_difference_in_changes_between_members_as_percent_of_their_mean_size": 7.2}}}]}